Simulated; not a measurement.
{"material": "amorphous Si₆₂B₃₁Al₇ oxide", "family": "silicate glasses and oxynitrides", "design": {"base": "Si", "second": "B", "second_percent": 31, "third": "Al", "third_percent": 7, "fourth": null, "fourth_percent": 0, "nitrogen": 0}, "nominal_atomic_percent": {"Al": 2.49, "B": 11.03, "O": 64.41, "Si": 22.06}, "method": "One cell of this glass, which learned potentials quenched from the melt and DFT then relaxed. One cell's values scatter about the glass's. Springs kept the hot anions from pairing. So fast a quench leaves more disorder than a real glass has, and the composition may really crystallise or unmix. VASP then calculated the cells in r²SCAN+rVV10 at one k-point, without spin. A learned potential proposes how the ions follow a strain or a field, and directions in which it slides are pinned. That can leave one cell's modulus a fifth too high. The moduli are Voigt's averages, an upper bound. Neighbours are counted within 1.32 times the cation's usual distance to its three nearest anions, and their means are over the cations. The mean bond length averages each kind of bond's median. The formation energy is from the elements' crystals and molecules, with no correction. The electrons' responses are plain r²SCAN's. The spectrum is of independent electrons on a finer mesh, with the empty bands raised by HSE06's shift. Tauc's line is fitted where α is 30,000 to 200,000 per cm, and no gap is given where it ends well below the cells' lowest transitions. The index is at 633 nm, from ε∞ in a finite field, with that spectrum's dispersion.", "check_against_measurements": {"summary": "Against measurements on dense films and bulk glasses of oxides and oxynitrides, this method's mean error, and its root-mean-square error in a change, were: density 1% low and 5% (45 cases); Young's modulus 18% low and 21% (29 cases); index 1% high and 3% (34 cases); dielectric constant κ 3% low and 37% (76 cases); Tauc gap 13% low and 23% (31 cases, and 1 with no value). Over amorphous materials of all sorts, they were 1% high and 2% for 50 bond lengths, and 1% high and 13% for 53 coordination numbers. No formation energy or thermal conductivity was compared.", "properties": {"density": {"bar": "met", "least_change_taken_as_resolved": "12%"}, "Young's modulus": {"bar": "missed, with an error in a change of 21% (23% among films), against a bar of 11% and 64% for predicting no change", "least_change_taken_as_resolved": "26%"}, "refractive index": {"bar": "missed, with an error in a change of 4.1% among films, against a bar of 3.5% and 19% for predicting no change", "least_change_taken_as_resolved": "7%"}, "dielectric constant κ": {"bar": "missed, with an error in a change of 37% (45% among films), against a bar of 15% and 90% for predicting no change", "least_change_taken_as_resolved": "57%"}, "Tauc gap": {"bar": "missed, with an error in a change of 23%, against a bar of 9% and 39% for predicting no change", "least_change_taken_as_resolved": "26%"}, "mean bond length": {"bar": "missed, with an error in a change of 2.7% among films, against a bar of 2% and 22% for predicting no change", "least_change_taken_as_resolved": "4%"}, "mean coordination number": {"bar": "missed, with an error in a change of 13% (15% among films), against a bar of 10% and 69% for predicting no change", "least_change_taken_as_resolved": "17%"}}}, "atoms_in_the_cell": {"Al": 3, "B": 11, "O": 65, "Si": 22}, "density_g_per_cm3": 2.076, "youngs_modulus_gpa": 46.802, "mean_coordination": 3.694, "mean_bond_length_angstrom": 1.564, "formation_energy_ev_per_atom": -2.846, "static_dielectric_constant": 3.751, "refractive_index": 1.457, "tauc_gap_ev": 7.727, "bulk_modulus_gpa": 24.864, "shear_modulus_gpa": 19.727, "electronic_dielectric_constant": 2.1, "hse06_gap_between_levels_at_gamma_ev": 6.427, "failures": [], "structure_from_the_learned_potential": {"cubic_cell_side_angstrom": 11.44, "positions_angstrom": {"Al": [[8.918, 2.578, 1.263], [2.679, 0.621, 0.98], [1.901, 5.856, 9.622]], "B": [[8.37, 5.297, 1.465], [7.461, 6.604, 11.048], [0.366, 8.189, 5.919], [9.006, 4.88, 7.024], [9.583, 9.198, 2.46], [5.145, 0.438, 4.143], [11.039, 1.55, 4.704], [5.352, 8.889, 6.596], [3.103, 1.75, 7.808], [7.858, 3.102, 10.251], [3.42, 7.244, 0.25]], "O": [[10.04, 2.508, 4.588], [8.85, 2.321, 9.721], [9.144, 9.865, 3.567], [7.787, 1.284, 5.227], [1.259, 8.632, 6.867], [1.291, 1.165, 1.891], [10.997, 5.282, 3.759], [7.244, 6.435, 9.729], [2.948, 3.707, 4.518], [8.716, 8.805, 1.47], [8.832, 10.469, 6.087], [10.389, 1.877, 0.852], [1.587, 4.252, 9.224], [3.396, 8.563, 11.307], [3.017, 6.193, 3.814], [3.873, 10.9, 1.615], [9.479, 4.461, 1.776], [3.691, 2.111, 1.078], [0.675, 6.964, 9.021], [9.728, 5.475, 6.037], [7.579, 3.721, 4.309], [5.683, 10.734, 3.368], [1.193, 2.442, 11.089], [0.536, 3.776, 1.798], [2.838, 6.241, 11.012], [10.745, 0.213, 4.703], [1.804, 8.028, 2.483], [8.3, 1.867, 2.69], [4.92, 9.917, 7.364], [0.897, 1.929, 4.848], [5.274, 5.436, 8.347], [2.98, 6.878, 8.293], [4.011, 6.98, 1.492], [0.418, 6.878, 5.6], [3.746, 5.474, 6.234], [6.597, 8.303, 2.921], [6.802, 0.271, 7.368], [1.995, 9.273, 9.224], [6.739, 7.517, 0.298], [11.318, 2.254, 8.771], [9.519, 3.793, 7.646], [10.878, 8.858, 2.359], [6.034, 1.02, 1.299], [2.635, 2.419, 6.714], [7.779, 5.394, 7.382], [5.135, 7.609, 6.934], [4.283, 1.039, 7.793], [6.048, 9.119, 5.421], [0.817, 8.626, 0.113], [4.942, 0.224, 5.433], [4.1, 8.567, 3.69], [7.732, 3.144, 0.146], [0.779, 4.304, 5.928], [11.379, 6.402, 1.418], [7.019, 3.809, 9.417], [2.116, 10.982, 11.161], [8.44, 5.879, 0.248], [9.32, 1.189, 7.422], [5.746, 3.544, 2.194], [5.356, 5.095, 4.211], [10.937, 9.058, 5.346], [7.374, 5.48, 2.369], [6.357, 9.929, 0.903], [2.455, 1.776, 8.982], [4.83, 1.55, 3.497]], "Si": [[3.792, 5.079, 4.668], [0.492, 7.952, 1.538], [2.086, 9.439, 10.848], [3.255, 7.448, 2.839], [5.435, 11.009, 1.604], [6.848, 5.238, 8.708], [11.2, 5.428, 5.352], [1.643, 8.017, 8.306], [1.799, 3.095, 5.511], [5.012, 2.145, 1.937], [8.191, 0.444, 6.556], [4.297, 6.349, 7.452], [5.599, 9.088, 3.894], [5.24, 0.043, 7.012], [1.25, 2.72, 9.518], [7.119, 8.606, 1.409], [0.477, 2.274, 1.094], [9.96, 10.264, 4.93], [9.769, 2.397, 8.4], [6.514, 4.433, 3.302], [11.048, 5.006, 2.188], [8.45, 2.339, 4.193]]}}, "structure_relaxed_by_dft": {"cubic_cell_side_angstrom": 11.411, "positions_angstrom": {"Al": [[8.91, 2.602, 1.256], [2.675, 0.635, 1.008], [1.893, 5.865, 9.6]], "B": [[8.361, 5.312, 1.457], [7.452, 6.573, 10.985], [0.362, 8.171, 5.913], [8.975, 4.844, 7.011], [9.508, 9.11, 2.461], [5.171, 0.431, 4.141], [11.009, 1.527, 4.663], [5.347, 8.846, 6.576], [3.105, 1.745, 7.785], [7.803, 3.075, 10.232], [3.416, 7.25, 0.265]], "O": [[10.024, 2.505, 4.565], [8.783, 2.275, 9.694], [9.066, 9.785, 3.565], [7.773, 1.282, 5.208], [1.255, 8.64, 6.853], [1.275, 1.171, 1.903], [10.974, 5.318, 3.748], [7.261, 6.381, 9.664], [2.945, 3.671, 4.474], [8.65, 8.689, 1.477], [8.826, 10.444, 6.081], [10.39, 1.971, 0.793], [1.581, 4.266, 9.18], [3.407, 8.57, 11.282], [2.988, 6.184, 3.825], [3.86, 10.882, 1.645], [9.463, 4.462, 1.783], [3.684, 2.116, 1.109], [0.662, 6.978, 9.017], [9.688, 5.424, 6.007], [7.57, 3.718, 4.285], [5.692, 10.696, 3.355], [1.262, 2.494, 11.087], [0.568, 3.79, 1.839], [2.812, 6.252, 11.002], [10.687, 0.197, 4.616], [1.779, 8.015, 2.491], [8.302, 1.85, 2.664], [4.929, 9.875, 7.357], [0.901, 1.887, 4.827], [5.232, 5.41, 8.333], [2.957, 6.863, 8.272], [4.003, 6.999, 1.516], [0.414, 6.847, 5.646], [3.706, 5.421, 6.224], [6.515, 8.233, 2.892], [6.806, 0.281, 7.365], [2.008, 9.276, 9.202], [6.682, 7.462, 0.249], [11.287, 2.242, 8.816], [9.536, 3.82, 7.703], [10.819, 8.824, 2.347], [6.03, 1.012, 1.283], [2.634, 2.404, 6.685], [7.717, 5.31, 7.324], [5.093, 7.563, 6.877], [4.282, 1.029, 7.774], [6.055, 9.083, 5.406], [0.829, 8.639, 0.117], [4.961, 0.2, 5.426], [4.06, 8.567, 3.726], [7.709, 3.164, 0.158], [0.778, 4.273, 5.889], [11.352, 6.395, 1.387], [6.953, 3.766, 9.393], [2.129, 10.996, 11.136], [8.444, 5.884, 0.237], [9.327, 1.22, 7.375], [5.762, 3.547, 2.178], [5.335, 5.092, 4.197], [10.911, 9.022, 5.305], [7.365, 5.5, 2.36], [6.326, 9.88, 0.89], [2.461, 1.789, 8.962], [4.884, 1.559, 3.505]], "Si": [[3.771, 5.054, 4.651], [0.481, 7.948, 1.529], [2.098, 9.449, 10.824], [3.229, 7.445, 2.861], [5.424, 10.974, 1.599], [6.806, 5.188, 8.668], [11.169, 5.411, 5.343], [1.634, 8.023, 8.29], [1.8, 3.063, 5.475], [5.025, 2.148, 1.938], [8.189, 0.451, 6.541], [4.264, 6.315, 7.425], [5.578, 9.057, 3.89], [5.247, 0.032, 7.009], [1.264, 2.734, 9.508], [7.051, 8.53, 1.385], [0.506, 2.309, 1.096], [9.919, 10.217, 4.896], [9.746, 2.392, 8.408], [6.506, 4.448, 3.29], [11.027, 5.015, 2.185], [8.435, 2.332, 4.169]]}}, "run_times": ["melt and quench on the learned potential PET-MAD-S 1.6 (with VASP's single points, to correct its pressure), 6 runs (96 to 104 atoms): 6,424 to 7,349 s each on 4 vCPUs (AMD EPYC).", "r²SCAN+rVV10 relaxation in VASP, 6 runs (96 to 104 atoms): 205 to 749 s each on 16 vCPUs (AMD EPYC, Intel Xeon).", "r²SCAN response to a field in VASP, 4 runs (96 to 104 atoms): 765 to 1,989 s each on 16 vCPUs (AMD EPYC, Intel Xeon).", "r²SCAN response to a field in VASP (again, by damped steps, as the Born charges had missed their sum rule), 3 runs (96 to 104 atoms): 1,339 to 2,647 s each on 16 vCPUs (AMD EPYC).", "r²SCAN+rVV10 force constants in VASP, 4 runs (96 to 104 atoms): 417 to 549 s each on 16 vCPUs (AMD EPYC, Intel Xeon).", "r²SCAN+rVV10 elastic constants in VASP, 6 runs (96 to 104 atoms): 578 to 1,846 s each on 16 vCPUs (AMD EPYC, Intel Xeon).", "HSE06 levels in VASP, 4 runs (96 to 104 atoms): 119 to 214 s each on 16 vCPUs (AMD EPYC, Intel Xeon).", "r²SCAN optical spectrum in VASP, 4 runs (96 to 104 atoms): 391 to 707 s each on 16 vCPUs (AMD EPYC, Intel Xeon)."]}